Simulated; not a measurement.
{"formula": "TlSe", "space_group": "I4/mcm", "property": "the gap and the moments in a hybrid functional", "method": {"name": "a hybrid functional, starting from the crystal as relaxed in r²SCAN+rVV10", "program": "dft", "settings": {"hybrid": "PBE0"}, "run_in": "PBE0", "as_run": ["The DFT code calculated the crystal as relaxed in r²SCAN+rVV10, with no atom moved, in PBE0, which has 25% exact exchange at every range, with the rest of exchange and correlation from PBE."], "in_general": "Bands and any moments are made self-consistent in the hybrid from the ground state's magnetic order, with atoms held and without spin–orbit coupling. The less a crystal screens, the more exact exchange it needs. In our tests against 125 nonmagnetic solids' measured gaps, HSE06 was mostly nearer where PBE0 gave under 5 eV, which averaged 0.5 too wide. PBE0 was nearer above. Beyond 6.5 eV both fell short. The DFT code gives the levels and the moments, and our own scripts find the band edges among them.", "caveats": ["Spin–orbit coupling, which is left out, may narrow this gap. In our tests on 202 insulators with thallium, pooled over methods from PBE and r²SCAN to hybrids and G₀W₀, it took 0.15 eV off the gap in the median, and up to 1.0."]}, "notes": ["The DFT code calculated the crystal as relaxed in r²SCAN+rVV10, with no atom moved, in PBE0, which has 25% exact exchange at every range, with the rest of exchange and correlation from PBE."], "structure": {"cell": {"a": 8.023, "c": 7.027}, "sites": [["Tl", "4a", 0, 0, 0.25], ["Tl", "4b", 0, 0.5, 0.25], ["Se", "8h", 0.1802, 0.6802, 0]], "relaxed_in": "r²SCAN+rVV10", "starting_structure": "a measured one from the Crystallography Open Database"}, "values": {"band_gap_by_PBE0_in_eV": 1.06}, "notes_on_the_results": {"notes": ["Band gap (PBE0): 1.06 eV, indirect, from the zone-boundary point k = (1, 0, 0) to a point near k = (0.5, 0.5, 0.26). The least direct gap is 1.67 eV, at a point near k = (1, 0, 0.11). Spin–orbit coupling, which is left out, may narrow this gap. In our tests on 202 insulators with thallium, pooled over methods from PBE and r²SCAN to hybrids and G₀W₀, it took 0.15 eV off the gap in the median, and up to 1.0. r²SCAN+rVV10's own gap is 0.14 eV, and its least direct gap is 0.81 eV. Here k is in the reciprocal axes of the conventional cell."]}, "run_times": {"this_calculation": ["PBE0 single point (8 atoms, 4×4×4 k-mesh): 33 s on 16 vCPUs (AMD EPYC).", "PBE0 single point with band energies, 3 runs (8 atoms, 4×4×4 k-mesh): from 51 s (bands at 3 k-points) to 2.7 min (bands at 9 k-points) on 16 vCPUs, summing to 5.9 min.", "Together these used 1.7 vCPU-hours."]}}